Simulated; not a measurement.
{"formula": "BaWO4", "space_group": "I4_1/a", "property": "the optical frequencies, with the atoms that move in each", "method": {"name": "lattice dynamics at Γ, starting from the crystal as relaxed in BEEF-vdW", "program": "VASP 6.6.1", "run_in": "BEEF-vdW", "as_run": ["VASP calculated the vibrations at Γ from displacements in BEEF-vdW, for the relaxed crystal."], "in_general": "The harmonic frequencies at the zone centre of the primitive cell are calculated in the ground state's own method and magnetic order, for a metal or an insulator. They leave out the longitudinal shift, anharmonicity and the rest of the zone, so they can't show that a crystal is stable. Against 15 or more crystals' measurements, r²SCAN's and HSE06's highest frequency was typically 2 or 3% off, more if soft. Our DFT code gives the force constants, or VASP the forces on displaced atoms, from which our own scripts take them. The scripts impose the crystal's symmetry and the acoustic sum rule, and find the modes."}, "notes": ["VASP calculated the vibrations at Γ from displacements in BEEF-vdW, for the relaxed crystal."], "values": {"lowest_optical_vibration_at_Γ_in_cm⁻¹": 64, "highest_vibration_at_Γ_without_the_longitudinal_shift_in_cm⁻¹": 903}, "structure": {"origin_choice": 2, "cell": {"a": 5.717, "c": 13.019}, "sites": [["Ba", "4a", 0, 0.25, 0.125], ["W", "4b", 0, 0.25, 0.625], ["O", "16f", 0.1187, 0.0173, 0.7019]], "relaxed_in": "BEEF-vdW", "starting_structure": "a calculated one from the Materials Project"}, "notes_on_the_results": {"notes": ["Optical vibrations at Γ in cm⁻¹, each with the element that has the largest share of its kinetic energy: 64 (74% W), 73 (×2, 43% W), 89 (×2, 58% Ba), 95 (×2, 53% Ba), 99 (64% Ba), 114 (90% Ba), 123 (×2, 80% O), 146 (100% O), 175 (×2, 91% O), 204 (100% O), 266 (89% O), 292 (×2, 87% O), 313 (98% O), 318 (100% O), 338 (96% O), 338 (×2, 92% O), 363 (99% O), 366 (100% O), 771 (×2, 88% O), 779 (89% O), 782 (×2, 87% O), 807 (87% O), 901 (100% O), 903 (100% O). In a polar crystal these are the transverse frequencies.", "Each element's frequency in cm⁻¹, if one of its atoms moved in every primitive cell, all in step, with the other atoms held, as a root mean square over sites and directions: Ba 89, W 297 and O 500. The root mean square of all the frequencies at Γ, with the three acoustic ones as zero, is 427 cm⁻¹."]}, "run_times": {"this_calculation": ["VASP, BEEF-vdW forces in one displaced cell for Γ phonons, 10 runs (12 atoms, 4×4×4 k-mesh): 3.4 to 6.5 min each on 16 vCPUs, summing to 45 min."]}}